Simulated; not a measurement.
{"formula": "Li4As2O7", "space_group": "P-1", "property": "orbital make-up of the electronic states", "method": {"name": "r²SCAN, with Löwdin's projections of the states", "program": "our DFT code", "known_error": "In our tests on 61 crystals, our DFT code and VASP agreed within 0.05 eV on a centre and 1 point on a share nine times in ten, but another choice of orbitals often changes a share by 10 to 60% of itself, and typically moves a centre by 0.1 eV, or by 0.3 for an early metal's d and 0.7 for a metal's p."}, "notes": ["Our DFT code projects the states on free atoms' orbitals, made orthogonal by Löwdin's method, and our own script averages over energy, so counts and shares are approximate.", "A shell's centre is the mean energy of the middle 80% of its filled states, over all its element's atoms, and its marks are the means around their 10% and 90% points. Its count includes its share of the bonds, so a formally empty shell has one too.", "What a shell has below the lowest energy that is counted, as in the 2s bands of N, O and F, is left out, so its count can be short.", "Energies are from the valence-band top, and states are counted down to −12 eV, or −17 for As 4s. A shell may have gaps between its marks, so its centre is a mean and needn't be a level. Weight in a distant band can pull a mark far out, and the centre too.", "The shares of the highest filled and the lowest empty state are means over any states that are degenerate with them. Those within 0.3 eV can differ, since a flatter band nearby can outweigh that state.", "The remaining notes are on the crystal's structure and ground state.", "The gap in r²SCAN is typically 20 to 30% too narrow, by our tests."], "caution": "Some of these results are doubtful; see the notes after them.", "values": {"filled_shells": {"As 4s": {"electrons_per_atom": 0.5, "centre_eV": -7.96, "lower_mark_eV": -9.0, "upper_mark_eV": -6.5}, "As 4p": {"electrons_per_atom": 1.2, "centre_eV": -4.19, "lower_mark_eV": -6.0, "upper_mark_eV": -2.5}, "O 2p": {"electrons_per_atom": 5.1, "centre_eV": -1.87, "lower_mark_eV": -5.1, "upper_mark_eV": -0.4}}, "shares_within_0.3_eV_of_the_valence_band_top_percent": {"O 2p": 98, "the rest": 1}, "shares_within_0.3_eV_of_the_conduction_band_bottom_percent": {"O 2p": 22, "As 4s": 18, "As 4p": 2, "the rest": 57}, "shares_of_the_highest_filled_state_percent": {"O 2p": 99, "the rest": 1}, "shares_of_the_lowest_empty_state_percent": {"O 2p": 19, "As 4s": 17, "As 4p": 2, "the rest": 62}}, "structure": {"cell": {"a": 5.272, "b": 7.855, "c": 8.142, "alpha": 63.48, "beta": 89.63, "gamma": 89.53}, "sites": [["Li", "2i", 0.1827, 0.3669, 0.0193], ["Li", "2i", 0.1898, 0.5245, 0.5963], ["Li", "2i", 0.3113, 0.2375, 0.4552], ["Li", "2i", 0.3145, 0.8173, 0.7463], ["As", "2i", 0.1821, 0.945, 0.3235], ["As", "2i", 0.3193, 0.6512, 0.1756], ["O", "2i", 0.1303, 0.052, 0.6528], ["O", "2i", 0.1786, 0.4944, 0.3702], ["O", "2i", 0.1923, 0.6374, 0.9935], ["O", "2i", 0.2459, 0.8821, 0.1443], ["O", "2i", 0.3108, 0.1618, 0.2495], ["O", "2i", 0.3234, 0.7793, 0.5123], ["O", "2i", 0.3682, 0.3776, 0.814]], "relaxed_in": "r²SCAN", "starting_structure": "a calculated one from the Materials Cloud three-dimensional crystals database, as copied in the data set Massive Atomic Diversity"}, "ground_state": {"method": "r²SCAN", "program": "our DFT code", "energy_above_hull_meV_per_atom": 8, "magnetic_order": "none"}, "notes_on_the_results": {"notes": ["The rest of the states lies in shells that aren't named, such as most elements' outer s, or in no orbital, as between the atoms. At the conduction-band bottom it is so large that the named shells are a poor description. Most metals' empty p shells aren't projected on, so their neighbours' counts and shares take in part of that weight."]}, "run_times": {"this_property": ["Our DFT code, r²SCAN single point with density of states (26 atoms, 80 k-points, 704-point k-mesh for the density of states): 62 s on 16 vCPUs (AMD EPYC)."]}}